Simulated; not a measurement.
{"formula": "Mg2GaSbN4", "space_group": "Pmn2_1", "property": "point defect", "of": {"defect": "Ga vacancy"}, "method": {"name": "HSE06 supercell at one k-point, with the atoms held where r²SCAN left them after a search in PBEsol, and corrected for its size", "program": "VASP 6.6.1, with our DFT code for the band gap and the permittivities, and pydefect 0.10.1 for the correction"}, "notes": ["Charges from +3 to −3 were calculated, in a supercell of 64 atoms whose images lie 10.3 Å apart. There, at one mean-value k-point, away from Γ, VASP relaxed 46 defect structures with PBEsol, and then, with r²SCAN, the best at each charge that the defect held. A relaxation stops, often at its first step in the second functional, once it is predicted to gain under 4 meV more in the first or 8 meV in the second, and that gain is counted. One that runs out of steps may have up to 50 meV left. The size correction (after Kumagai and Oba) uses a static permittivity of 7.9 to 9.8 by axis.", "At a charge of −1 or above, the vacancy's holes can bond the anions around it in many ways. So further starting structures brought those anions together, or moved one towards the empty site. The most promising new structures, if any, were also relaxed in r²SCAN, and count where it finds them clearly lower. A still lower one isn't ruled out.", "The remaining notes are on the crystal's structure and ground state.", "The gap in r²SCAN is typically 20 to 30% too narrow, by our tests."], "caution": "Some of these results are doubtful; see the notes after them.", "structure": {"cell": {"a": 6.55, "b": 5.872, "c": 5.34}, "sites": [["Mg", "4b", 0.2497, 0.1658, 0], ["Ga", "2a", 0, 0.3377, 0.4949], ["Sb", "2a", 0, 0.6579, 0.9945], ["N", "2a", 0, 0.3436, 0.1298], ["N", "2a", 0, 0.6499, 0.6212], ["N", "4b", 0.2482, 0.1757, 0.6063]], "relaxed_in": "r²SCAN", "starting_structure": "a calculated one from the Alexandria database"}, "values": {"host_band_gap_eV": 2.64, "stable_charges": null, "transition_levels": [{"charges": "+3/+1", "above_valence_band_eV": null, "below_conduction_band_eV": null}, {"charges": "+1/-1", "above_valence_band_eV": 1.99, "below_conduction_band_eV": 0.65}]}, "ground_state": {"method": "r²SCAN", "program": "our DFT code", "energy_above_hull_meV_per_atom": 0, "magnetic_order": "none"}, "notes_on_the_results": {"notes": ["VASP then ran HSE06 on eight of the defect's structures and on the perfect cell, with the atoms held. Those are the states that were stable in r²SCAN or might become so, and the hybrid hasn't tested any other charge. The valence-band top is the perfect cell's highest level, moved by r²SCAN's step from its k-point to the true top, and the gap of 2.6 eV is HSE06's by our DFT code. These values leave out spin–orbit coupling, which hardly changes the ground state's gap.", "The study in r²SCAN has these doubts. At a charge of +3, but for the move of the valence-band top to HSE06's, holes are bound hardly more deeply than in the perfect crystal, if at all, and may lie on the host. So that charge isn't counted. With the Fermi level at the valence-band top, Sb on Ga's site and a distant vacancy of Sb together cost 2.8 eV less, so there this vacancy may turn into such a pair. With the Fermi level at the conduction-band bottom, Mg on Ga's site and a distant vacancy of Mg together cost 1.5 eV less, so there this vacancy may turn into such a pair. Whether a charge more positive than +1 is stable isn't known, since that turns on an energy that this method can't give. The hybrid ran only on its structures, so a level beside a charge of +3 isn't settled here either.", "As the Fermi level rises through the gap, the defect's charge seems to go from +3 to +1, then −1. (+3/+1) isn't settled, and came out 0.50 eV above the valence-band top and 2.14 eV below the conduction-band bottom. It takes more than one electron at once, but there the charge +2 lies 0.09 eV higher, so near that a negative U isn't shown. (+1/−1) lies 1.99 eV above the valence-band top and 0.65 eV below the conduction-band bottom. It takes more than one electron at once (negative U), and there the charge 0 lies 0.45 eV higher.", "Counting from the valence-band top, the study from r²SCAN's energies, in the same gap, has (+3/+1) at 0.62 eV; (+1/−1) at 1.87 eV. Not all of that study's levels are settled.", "At a charge of −1, one N atom nearby moves 2.0 Å, into the empty site, and then has 2 N at 1.26 to 1.44 Å, while one other N atom moves 1.2 Å. At a charge of +1, one N atom nearby moves 2.3 Å, into the empty site, and then has 2 N at 1.30 to 1.39 Å, while one other N atom moves 2.0 Å towards the site, and 4 atoms have between them formed 3 N–N bonds of 1.30 to 1.39 Å. At a charge of +3, one N atom nearby moves 2.6 Å, into the empty site, and then has 3 N at 1.36 to 1.39 Å.", "At a charge of +1, HSE06 leaves a force of 2.1 eV/Å, net of any in the perfect cell, on an atom, so that state might gain up to some tenths of an eV by relaxing.", "At a charge of +3 it has in effect become N on Ga's site beside a vacancy of N. No barrier to that change was calculated, so a plain vacancy may persist, with other levels. Only the nearest neighbours are listed, so longer bonds may be left out.", "HSE06 often makes so wide a gap too narrow, by a few tenths of an eV or, in the widest, by over 2 eV, so levels may lie further from one edge or both than is given, and one just inside the true gap may be missed."], "on_the_method": {"known_error": "This sort of defect wasn't checked systematically, but donors' levels deeper than 0.1 eV were 0.3 eV from measured ones on average, and anion vacancies' 0.5 eV."}}, "run_times": {"this_property": ["Our DFT code, r²SCAN single point (16 atoms, 48 k-points): 5 s on 4 vCPUs (AMD EPYC 9R45).", "Our DFT code, HSE06 single point with band energies (16 atoms, 54 k-points, bands at 2 k-points): 60 s on 16 vCPUs (AMD EPYC).", "Our DFT code, r²SCAN single point with band energies (16 atoms, 108 k-points, bands at 4 k-points): 16 s on 4 vCPUs (AMD EPYC).", "Our DFT code, r²SCAN DFPT Γ-point phonons, permittivity and Born charges with their ground state (16 atoms, 72 k-points, 336-point k-mesh for the density and further k-points of its own for the field's response): 1.8 min on 16 vCPUs (AMD EPYC).", "pydefect, finite-size charge corrections, 65 runs: 1 to 3 s each on 4 vCPUs, summing to 2.1 min.", "Its runs, timed or not, include those on the perfect crystal, and the semilocal search for the defect's structures."]}}